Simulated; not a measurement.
{"material": "amorphous Ti₀.₆Si₀.₄O₁.₄₅N₀.₃₆ on InP", "family": "amorphous insulators on silicon, germanium and other cubic channels", "design": {"channel": "InP", "host": "Ti", "guest": "Si", "share": 0.4, "nitrogen": 0.2}, "what": "one periodic stack of amorphous Ti₀.₆Si₀.₄O₁.₄₅N₀.₃₆ and InP(001), with two interfaces", "formula": "In48Ti33N22O89P40Si22", "method": "A stack is periodic, with two abrupt interfaces on InP(001), and has no native oxide, interlayer, hydrogen or fixed charge. Both of the channel's faces end in In. The insulator has just enough extra anions to take the electrons of the faces' cut bonds. The insulator was melted and quenched between the faces by the learned potential PET-MAD, with every mass set to 25 u, under restraints that keep the channel whole, its back bonds free of anions, the anions apart and the film unpolarised. Then r²SCAN relaxed it for up to about eight steps at one k-point, with the channel's inner planes held, and lined up the two sides by the potentials at their atoms. The insulator's edges are medians over 6 cells of the glass alone, which PET-MAD quenched and r²SCAN relaxed. They are from PBE0 with 1/ε∞ of exact exchange, in one snapshot of PET-MAD's zero-point and 300 K vibrations. The channel's edges are HSE06's at r²SCAN's lattice, with the valence edge raised as spin–orbit coupling raises r²SCAN's. The code is our DFT code, but for the channel's lattice and spin–orbit shift and the glass's ε∞, which are VASP's.", "check_against_measurements": {"summary": "This method failed its check, against internal photoemission from one group on 12 channels and photoemission from seven groups on silicon. Between channels, a change in the insulator's conduction edge over the channel's valence edge was 0.68 eV off (root mean square), where 0.5 was allowed and predicting no change gives 0.70. A change of insulator was 0.69 eV off for electrons, against 0.64, and 0.87 for holes, against 0.92. Without silica, both were about twice as far off as predicting no change. Against internal photoemission, the conduction edges of insulators other than silica lay 0.5 eV too low on silicon, on average, and 0.5 eV too high on germanium. Barriers for holes were 0.7 eV too high on average, and Al₂O₃'s and HfO₂'s on silicon 0.9 to 2.3 eV too high. Nine of the alloy channels weren't compared, SiGe among them. The channel's gap, which the barrier for electrons subtracts, is unchecked, as are the density, the permittivity and the bonds.", "properties": {}}, "caveats": ["The potential feels no long-range field, and it sets where the ions near the interface end up, and so the interface's dipole. Melting eight pairs again in r²SCAN moved their mean barriers by up to 0.7 eV, and the standard errors leave that out.", "A stack has a gap if r²SCAN gives it over 0.3 eV at its one k-point. The others are averaged in, and the mean is unsound if they are the majority.", "By our own rule, a cell is partly crystallised if its cations' strongest Bragg peak is over half a perfect crystal's. Glassy ones have 0.15 to 0.4 of it, and some lie between.", "The hybrid's gaps of these glasses can miss those of real films by about 2 eV either way. Silica's is 9.9 eV against a measured 8.9 (Afanas'ev and Stesmans, 2000)."], "this_stack": {"electron_barrier_ev": 1.963, "hole_barrier_ev": 1.429, "r2scan_gap_at_one_k_point_ev": 1.642}, "mean_of_all_stacks": {"electron_barrier_ev": 1.77, "hole_barrier_ev": 1.621, "percent_with_a_gap": 100.0}, "partly_crystallised": false, "strongest_bragg_peak_of_the_cations": 0.182, "mean_atom_of_the_channel_faces": {"bonds_to_insulator_anions": 2.5, "bonds_to_insulator_cations": 0.375, "bonds_along_the_face": 0.0, "share_with_under_four_bonds": 0.0}, "largest_force_left_ev_angstrom": 0.163, "quench_ps": 13.8, "structure_from_learned_potential": {"lattice_angstrom": [[11.81, 0.0, 0.0], [0.0, 11.81, 0.0], [0.0, 0.0, 33.4]], "sites_fractional": [["In", 0.0261, 0.9831, 0.4495], ["In", 0.273, 0.2864, 0.4378], ["In", 0.0166, 0.5206, 0.4481], ["In", 0.2835, 0.7214, 0.449], ["In", 0.4728, 0.9998, 0.4348], ["In", 0.7435, 0.2232, 0.4403], ["In", 0.5101, 0.5071, 0.4513], ["In", 0.7773, 0.7768, 0.4365], ["P", 0.1186, 0.3841, 0.3987], ["P", 0.3673, 0.1391, 0.3935], ["P", 0.1365, 0.8565, 0.4013], ["P", 0.3904, 0.6132, 0.3956], ["P", 0.6277, 0.372, 0.4012], ["P", 0.8935, 0.1138, 0.4027], ["P", 0.6231, 0.8786, 0.3978], ["P", 0.8861, 0.6278, 0.3982], ["In", 0.0008, 0.2498, 0.3549], ["In", 0.2416, 0.9941, 0.3546], ["In", 0.0057, 0.7544, 0.3533], ["In", 0.2506, 0.5019, 0.3536], ["In", 0.5069, 0.2569, 0.3525], ["In", 0.7547, 0.0035, 0.3546], ["In", 0.5013, 0.7497, 0.353], ["In", 0.7514, 0.4999, 0.3556], ["P", 0.125, 0.125, 0.3094], ["P", 0.375, 0.375, 0.3094], ["P", 0.125, 0.625, 0.3094], ["P", 0.375, 0.875, 0.3094], ["P", 0.625, 0.125, 0.3094], ["P", 0.875, 0.375, 0.3094], ["P", 0.625, 0.625, 0.3094], ["P", 0.875, 0.875, 0.3094], ["In", 0.0, 0.0, 0.2652], ["In", 0.25, 0.25, 0.2652], ["In", 0.0, 0.5, 0.2652], ["In", 0.25, 0.75, 0.2652], ["In", 0.5, 0.0, 0.2652], ["In", 0.75, 0.25, 0.2652], ["In", 0.5, 0.5, 0.2652], ["In", 0.75, 0.75, 0.2652], ["P", 0.125, 0.375, 0.221], ["P", 0.375, 0.125, 0.221], ["P", 0.125, 0.875, 0.221], ["P", 0.375, 0.625, 0.221], ["P", 0.625, 0.375, 0.221], ["P", 0.875, 0.125, 0.221], ["P", 0.625, 0.875, 0.221], ["P", 0.875, 0.625, 0.221], ["In", 0.0, 0.25, 0.1768], ["In", 0.25, 0.0, 0.1768], ["In", 0.0, 0.75, 0.1768], ["In", 0.25, 0.5, 0.1768], ["In", 0.5, 0.25, 0.1768], ["In", 0.75, 0.0, 0.1768], ["In", 0.5, 0.75, 0.1768], ["In", 0.75, 0.5, 0.1768], ["P", 0.125, 0.125, 0.1326], ["P", 0.375, 0.375, 0.1326], ["P", 0.125, 0.625, 0.1326], ["P", 0.375, 0.875, 0.1326], ["P", 0.625, 0.125, 0.1326], ["P", 0.875, 0.375, 0.1326], ["P", 0.625, 0.625, 0.1326], ["P", 0.875, 0.875, 0.1326], ["In", 0.9984, 0.0045, 0.0892], ["In", 0.2502, 0.2461, 0.0884], ["In", 0.9921, 0.5044, 0.089], ["In", 0.2519, 0.7495, 0.0898], ["In", 0.4956, 0.003, 0.0888], ["In", 0.7519, 0.2493, 0.0877], ["In", 0.5065, 0.496, 0.0884], ["In", 0.7485, 0.7498, 0.0866], ["P", 0.1273, 0.3843, 0.0491], ["P", 0.3689, 0.116, 0.0416], ["P", 0.1268, 0.8772, 0.0468], ["P", 0.3917, 0.6364, 0.0485], ["P", 0.6243, 0.3689, 0.0394], ["P", 0.8946, 0.1448, 0.0453], ["P", 0.6214, 0.8834, 0.043], ["P", 0.8634, 0.6155, 0.0402], ["In", 0.0251, 0.2784, 0.9943], ["In", 0.2594, 0.9747, 0.9966], ["In", 0.0084, 0.7425, 0.0073], ["In", 0.2574, 0.5122, 0.0114], ["In", 0.4722, 0.2671, 0.9995], ["In", 0.7665, 0.0102, 0.0101], ["In", 0.502, 0.7611, 0.9969], ["In", 0.7329, 0.4967, 0.9901], ["O", 0.1821, 0.7392, 0.9119], ["Si", 0.877, 0.5814, 0.7601], ["Ti", 0.909, 0.5431, 0.6598], ["O", 0.9861, 0.7396, 0.8671], ["N", 0.2906, 0.3506, 0.8935], ["O", 0.5762, 0.5953, 0.9767], ["Si", 0.4377, 0.6541, 0.5301], ["O", 0.8602, 0.87, 0.9887], ["O", 0.5354, 0.5868, 0.5536], ["O", 0.7311, 0.987, 0.6039], ["O", 0.3621, 0.6242, 0.9375], ["O", 0.5241, 0.2146, 0.7847], ["O", 0.9143, 0.2288, 0.6724], ["Si", 0.7529, 0.0944, 0.5746], ["Ti", 0.2704, 0.1959, 0.6005], ["Ti", 0.1555, 0.6743, 0.5341], ["Si", 0.5962, 0.2307, 0.7427], ["Ti", 0.6798, 0.4741, 0.8772], ["O", 0.4575, 0.6623, 0.4826], ["Ti", 0.8, 0.8933, 0.5218], ["Si", 0.3229, 0.8231, 0.5831], ["N", 0.3604, 0.166, 0.6514], ["O", 0.5985, 0.6473, 0.8752], ["Ti", 0.1148, 0.128, 0.9269], ["N", 0.4168, 0.0638, 0.5045], ["N", 0.9049, 0.4656, 0.4935], ["Si", 0.3884, 0.2036, 0.5174], ["Ti", 0.1002, 0.3267, 0.6808], ["O", 0.3558, 0.8868, 0.4604], ["Ti", 0.1197, 0.1627, 0.743], ["N", 0.2042, 0.7401, 0.5857], ["O", 0.4125, 0.4441, 0.5989], ["O", 0.2911, 0.9443, 0.5631], ["O", 0.0699, 0.3256, 0.817], ["Si", 0.2762, 0.444, 0.7429], ["O", 0.1807, 0.0019, 0.9442], ["O", 0.5656, 0.4981, 0.8156], ["O", 0.3188, 0.5819, 0.5359], ["O", 0.5041, 0.1599, 0.7156], ["N", 0.1749, 0.2435, 0.957], ["N", 0.3875, 0.1294, 0.8425], ["O", 0.8002, 0.4312, 0.6502], ["O", 0.7762, 0.2666, 0.5038], ["Ti", 0.8961, 0.6818, 0.5823], ["O", 0.3447, 0.3943, 0.977], ["Si", 0.2626, 0.7137, 0.9505], ["O", 0.9338, 0.4654, 0.7772], ["Si", 0.0525, 0.3973, 0.7763], ["O", 0.6521, 0.5753, 0.6998], ["N", 0.5941, 0.5442, 0.6299], ["N", 0.8499, 0.1636, 0.8839], ["O", 0.5443, 0.7719, 0.9324], ["O", 0.7289, 0.7655, 0.8346], ["Ti", 0.876, 0.3132, 0.6262], ["O", 0.838, 0.8133, 0.5665], ["Si", 0.4188, 0.8379, 0.7703], ["Ti", 0.5163, 0.612, 0.9267], ["Ti", 0.473, 0.4058, 0.779], ["O", 0.5841, 0.369, 0.7373], ["Si", 0.3015, 0.3009, 0.9416], ["N", 0.4464, 0.9751, 0.7866], ["N", 0.9644, 0.3342, 0.5756], ["O", 0.408, 0.2117, 0.9465], ["O", 0.9071, 0.581, 0.7125], ["Ti", 0.5217, 0.0405, 0.8351], ["O", 0.1653, 0.4761, 0.7705], ["O", 0.6284, 0.0968, 0.4613], ["O", 0.3991, 0.8391, 0.7215], ["O", 0.229, 0.5622, 0.6327], ["Ti", 0.2468, 0.4651, 0.5083], ["N", 0.163, 0.573, 0.4812], ["Si", 0.0851, 0.3966, 0.5943], ["O", 0.2235, 0.427, 0.6968], ["Si", 0.8587, 0.097, 0.9269], ["O", 0.2067, 0.7946, 0.5044], ["Ti", 0.5769, 0.4469, 0.6769], ["Ti", 0.272, 0.2292, 0.8448], ["N", 0.3789, 0.5328, 0.763], ["O", 0.6353, 0.1366, 0.5523], ["O", 0.7687, 0.8076, 0.9165], ["O", 0.3506, 0.5907, 0.8414], ["O", 0.0236, 0.5716, 0.918], ["Si", 0.5001, 0.1744, 0.6658], ["O", 0.8056, 0.5731, 0.5621], ["N", 0.153, 0.0383, 0.4919], ["O", 0.2445, 0.9723, 0.6672], ["N", 0.2002, 0.3296, 0.6192], ["O", 0.4186, 0.7741, 0.552], ["Ti", 0.6677, 0.66, 0.6563], ["O", 0.3822, 0.3543, 0.825], ["O", 0.5566, 0.9184, 0.8675], ["O", 0.969, 0.1509, 0.9518], ["Si", 0.5394, 0.4893, 0.588], ["O", 0.0313, 0.2343, 0.5001], ["O", 0.5698, 0.2907, 0.6584], ["O", 0.3534, 0.4316, 0.4677], ["O", 0.9843, 0.7705, 0.9435], ["O", 0.7627, 0.7051, 0.4927], ["Ti", 0.6373, 0.8007, 0.8866], ["Ti", 0.8672, 0.6892, 0.8358], ["Ti", 0.2807, 0.9486, 0.5064], ["O", 0.348, 0.3273, 0.7506], ["O", 0.564, 0.0591, 0.6524], ["N", 0.6466, 0.4671, 0.493], ["O", 0.7257, 0.191, 0.7372], ["O", 0.7488, 0.0841, 0.955], ["N", 0.7493, 0.4885, 0.9269], ["Ti", 0.9204, 0.3273, 0.5204], ["O", 0.1222, 0.1674, 0.8721], ["Ti", 0.7754, 0.558, 0.5082], ["N", 0.5078, 0.725, 0.789], ["Si", 0.0505, 0.7006, 0.9069], ["Si", 0.1445, 0.1674, 0.5153], ["O", 0.1418, 0.4675, 0.5568], ["N", 0.0605, 0.3091, 0.7361], ["Ti", 0.6802, 0.961, 0.6534], ["O", 0.3319, 0.8184, 0.9729], ["Ti", 0.5798, 0.0531, 0.5103], ["O", 0.855, 0.242, 0.8168], ["Si", 0.7555, 0.208, 0.8493], ["O", 0.3826, 0.8264, 0.6274], ["O", 0.9162, 0.9709, 0.9182], ["O", 0.0198, 0.6511, 0.6257], ["Ti", 0.3126, 0.839, 0.6753], ["Ti", 0.3848, 0.4512, 0.8669], ["O", 0.7441, 0.6008, 0.7726], ["O", 0.8806, 0.8939, 0.4732], ["Si", 0.2668, 0.1006, 0.6824], ["N", 0.1451, 0.1747, 0.6854], ["O", 0.2258, 0.1748, 0.7923], ["O", 0.4284, 0.4684, 0.6796], ["O", 0.2862, 0.084, 0.7309], ["O", 0.9638, 0.3606, 0.8882], ["O", 0.1913, 0.7459, 0.6694], ["O", 0.98, 0.0925, 0.7425], ["Ti", 0.9775, 0.2469, 0.8532], ["O", 0.8171, 0.6582, 0.6365], ["O", 0.6467, 0.9148, 0.5158], ["Ti", 0.912, 0.4623, 0.9223], ["O", 0.795, 0.2008, 0.6002], ["O", 0.9203, 0.4073, 0.973], ["O", 0.0079, 0.678, 0.5435], ["O", 0.9348, 0.682, 0.787], ["O", 0.3839, 0.2193, 0.5663], ["O", 0.6157, 0.3844, 0.5714], ["O", 0.6934, 0.3284, 0.8623], ["O", 0.1758, 0.6532, 0.9832], ["O", 0.6388, 0.8154, 0.6604], ["O", 0.6589, 0.1154, 0.8388], ["Si", 0.3787, 0.6439, 0.797], ["Si", 0.1562, 0.6788, 0.6282], ["Ti", 0.6307, 0.6428, 0.808], ["O", 0.4992, 0.2733, 0.5019], ["Ti", 0.3143, 0.4432, 0.6413], ["Ti", 0.8561, 0.1348, 0.7118], ["O", 0.3078, 0.7629, 0.7879], ["O", 0.8328, 0.0383, 0.5395], ["O", 0.792, 0.0142, 0.688], ["O", 0.5164, 0.4673, 0.8999], ["Si", 0.8749, 0.8584, 0.9404], ["N", 0.2576, 0.2562, 0.5013], ["Ti", 0.6341, 0.3332, 0.521], ["N", 0.0163, 0.4265, 0.6418], ["O", 0.1588, 0.153, 0.5642], ["O", 0.8067, 0.5566, 0.8532], ["Ti", 0.38, 0.1263, 0.7753]]}, "structure_after_r2scan": {"lattice_angstrom": [[11.81, 0.0, 0.0], [0.0, 11.81, 0.0], [0.0, 0.0, 33.4]], "sites_fractional": [["In", 0.0251, 0.9865, 0.4484], ["In", 0.273, 0.2883, 0.4377], ["In", 0.014, 0.5231, 0.4477], ["In", 0.281, 0.7228, 0.4481], ["In", 0.4702, 0.0038, 0.4361], ["In", 0.7411, 0.2256, 0.4415], ["In", 0.5074, 0.511, 0.4515], ["In", 0.7761, 0.7792, 0.4356], ["P", 0.1174, 0.3844, 0.3988], ["P", 0.3669, 0.1412, 0.3933], ["P", 0.1362, 0.8569, 0.4013], ["P", 0.3901, 0.6141, 0.3951], ["P", 0.627, 0.3728, 0.4015], ["P", 0.8911, 0.1163, 0.403], ["P", 0.6202, 0.8818, 0.3984], ["P", 0.8851, 0.6303, 0.3972], ["In", 0.0004, 0.2499, 0.3551], ["In", 0.2425, 0.9946, 0.355], ["In", 0.0064, 0.7554, 0.3531], ["In", 0.2503, 0.5013, 0.3538], ["In", 0.5079, 0.2575, 0.3528], ["In", 0.7542, 0.0039, 0.3552], ["In", 0.5019, 0.7508, 0.3534], ["In", 0.7508, 0.4991, 0.3558], ["P", 0.125, 0.125, 0.3094], ["P", 0.375, 0.375, 0.3094], ["P", 0.125, 0.625, 0.3094], ["P", 0.375, 0.875, 0.3094], ["P", 0.625, 0.125, 0.3094], ["P", 0.875, 0.375, 0.3094], ["P", 0.625, 0.625, 0.3094], ["P", 0.875, 0.875, 0.3094], ["In", 0.0, 0.0, 0.2652], ["In", 0.25, 0.25, 0.2652], ["In", 0.0, 0.5, 0.2652], ["In", 0.25, 0.75, 0.2652], ["In", 0.5, 0.0, 0.2652], ["In", 0.75, 0.25, 0.2652], ["In", 0.5, 0.5, 0.2652], ["In", 0.75, 0.75, 0.2652], ["P", 0.125, 0.375, 0.221], ["P", 0.375, 0.125, 0.221], ["P", 0.125, 0.875, 0.221], ["P", 0.375, 0.625, 0.221], ["P", 0.625, 0.375, 0.221], ["P", 0.875, 0.125, 0.221], ["P", 0.625, 0.875, 0.221], ["P", 0.875, 0.625, 0.221], ["In", 0.0, 0.25, 0.1768], ["In", 0.25, 0.0, 0.1768], ["In", 0.0, 0.75, 0.1768], ["In", 0.25, 0.5, 0.1768], ["In", 0.5, 0.25, 0.1768], ["In", 0.75, 0.0, 0.1768], ["In", 0.5, 0.75, 0.1768], ["In", 0.75, 0.5, 0.1768], ["P", 0.125, 0.125, 0.1326], ["P", 0.375, 0.375, 0.1326], ["P", 0.125, 0.625, 0.1326], ["P", 0.375, 0.875, 0.1326], ["P", 0.625, 0.125, 0.1326], ["P", 0.875, 0.375, 0.1326], ["P", 0.625, 0.625, 0.1326], ["P", 0.875, 0.875, 0.1326], ["In", 0.9985, 0.0039, 0.0891], ["In", 0.2502, 0.2465, 0.0884], ["In", 0.9918, 0.504, 0.0886], ["In", 0.2517, 0.7496, 0.0894], ["In", 0.4956, 0.0023, 0.0884], ["In", 0.7514, 0.2494, 0.0873], ["In", 0.506, 0.4959, 0.0877], ["In", 0.7481, 0.7499, 0.0861], ["P", 0.1267, 0.3827, 0.0485], ["P", 0.3662, 0.1145, 0.0408], ["P", 0.1257, 0.8768, 0.0461], ["P", 0.3902, 0.6356, 0.0473], ["P", 0.621, 0.3656, 0.038], ["P", 0.8932, 0.1425, 0.0444], ["P", 0.6188, 0.8813, 0.0417], ["P", 0.861, 0.6137, 0.0394], ["In", 0.0224, 0.2721, 0.9948], ["In", 0.2568, 0.9734, 0.9952], ["In", 0.0059, 0.7419, 0.0072], ["In", 0.2554, 0.5112, 0.0101], ["In", 0.4673, 0.2637, 0.9979], ["In", 0.7634, 0.0084, 0.0089], ["In", 0.4985, 0.7578, 0.9949], ["In", 0.7297, 0.4941, 0.989], ["O", 0.1786, 0.7356, 0.9107], ["Si", 0.8708, 0.5808, 0.7591], ["Ti", 0.9062, 0.5478, 0.6585], ["O", 0.9819, 0.7351, 0.8666], ["N", 0.2856, 0.3489, 0.8919], ["O", 0.5732, 0.5898, 0.9749], ["Si", 0.4306, 0.6576, 0.5299], ["O", 0.8572, 0.8675, 0.988], ["O", 0.5272, 0.5861, 0.5519], ["O", 0.7391, 0.9842, 0.602], ["O", 0.3581, 0.6215, 0.9368], ["O", 0.5144, 0.221, 0.7796], ["O", 0.9205, 0.2389, 0.6721], ["Si", 0.7546, 0.0965, 0.5745], ["Ti", 0.2642, 0.1922, 0.6006], ["Ti", 0.1532, 0.681, 0.5333], ["Si", 0.5956, 0.2362, 0.7394], ["Ti", 0.6778, 0.4697, 0.8764], ["O", 0.4492, 0.6662, 0.4824], ["Ti", 0.8021, 0.9011, 0.5208], ["Si", 0.3192, 0.8291, 0.583], ["N", 0.3591, 0.1683, 0.6512], ["O", 0.5968, 0.6421, 0.8738], ["Ti", 0.1067, 0.1258, 0.9263], ["N", 0.4149, 0.0645, 0.5037], ["N", 0.9006, 0.4648, 0.4916], ["Si", 0.3845, 0.2037, 0.5176], ["Ti", 0.0881, 0.3241, 0.6809], ["O", 0.3515, 0.889, 0.4594], ["Ti", 0.116, 0.164, 0.7439], ["N", 0.1995, 0.7477, 0.585], ["O", 0.4052, 0.4459, 0.598], ["O", 0.2883, 0.9498, 0.5622], ["O", 0.0633, 0.3282, 0.8175], ["Si", 0.2661, 0.4486, 0.741], ["O", 0.1737, 0.0001, 0.9434], ["O", 0.5573, 0.4949, 0.8125], ["O", 0.31, 0.5883, 0.536], ["O", 0.5215, 0.1581, 0.7091], ["N", 0.1685, 0.2427, 0.9551], ["N", 0.3827, 0.1296, 0.8407], ["O", 0.7975, 0.4368, 0.649], ["O", 0.7731, 0.2694, 0.5043], ["Ti", 0.8932, 0.6823, 0.5813], ["O", 0.3406, 0.392, 0.9754], ["Si", 0.259, 0.7119, 0.9495], ["O", 0.9266, 0.4648, 0.7764], ["Si", 0.0462, 0.3983, 0.7765], ["O", 0.6431, 0.5842, 0.6983], ["N", 0.5865, 0.5527, 0.6285], ["N", 0.8424, 0.1544, 0.881], ["O", 0.5409, 0.7666, 0.9311], ["O", 0.7253, 0.765, 0.8338], ["Ti", 0.8727, 0.3187, 0.6257], ["O", 0.8408, 0.8142, 0.5633], ["Si", 0.4196, 0.8378, 0.77], ["Ti", 0.5119, 0.6079, 0.9256], ["Ti", 0.4634, 0.4041, 0.7763], ["O", 0.5763, 0.3738, 0.7337], ["Si", 0.2962, 0.2993, 0.9403], ["N", 0.4489, 0.9749, 0.7872], ["N", 0.9591, 0.3364, 0.5744], ["O", 0.4014, 0.2088, 0.9447], ["O", 0.9026, 0.5825, 0.7117], ["Ti", 0.5178, 0.0332, 0.8363], ["O", 0.1565, 0.479, 0.7696], ["O", 0.6254, 0.0998, 0.462], ["O", 0.4015, 0.8412, 0.721], ["O", 0.219, 0.5616, 0.6283], ["Ti", 0.2427, 0.4687, 0.5075], ["N", 0.1622, 0.5784, 0.4795], ["Si", 0.0819, 0.3954, 0.593], ["O", 0.211, 0.4327, 0.6952], ["Si", 0.8518, 0.0919, 0.925], ["O", 0.2, 0.801, 0.5033], ["Ti", 0.566, 0.4547, 0.6756], ["Ti", 0.2644, 0.2296, 0.8453], ["N", 0.3703, 0.5353, 0.7612], ["O", 0.6355, 0.1369, 0.5525], ["O", 0.7674, 0.7984, 0.9162], ["O", 0.347, 0.5898, 0.8403], ["O", 0.0211, 0.5665, 0.9169], ["Si", 0.5018, 0.1812, 0.6608], ["O", 0.802, 0.5739, 0.5613], ["N", 0.1512, 0.0419, 0.4901], ["O", 0.2432, 0.9759, 0.6684], ["N", 0.1941, 0.327, 0.6184], ["O", 0.4136, 0.7783, 0.5515], ["Ti", 0.662, 0.6681, 0.6552], ["O", 0.3725, 0.3536, 0.8229], ["O", 0.5538, 0.9135, 0.8678], ["O", 0.9603, 0.1505, 0.9495], ["Si", 0.5318, 0.492, 0.5875], ["O", 0.0288, 0.2364, 0.4981], ["O", 0.561, 0.3038, 0.6536], ["O", 0.3509, 0.4339, 0.4673], ["O", 0.9814, 0.7661, 0.9429], ["O", 0.7592, 0.7004, 0.4896], ["Ti", 0.6367, 0.794, 0.8856], ["Ti", 0.8622, 0.688, 0.8352], ["Ti", 0.2771, 0.9511, 0.5055], ["O", 0.339, 0.3317, 0.7473], ["O", 0.5668, 0.0728, 0.6417], ["N", 0.644, 0.4666, 0.4919], ["O", 0.729, 0.2061, 0.7374], ["O", 0.7419, 0.0783, 0.9531], ["N", 0.7497, 0.4853, 0.9255], ["Ti", 0.9182, 0.3271, 0.5194], ["O", 0.1175, 0.1661, 0.8716], ["Ti", 0.7733, 0.558, 0.5074], ["N", 0.5047, 0.7226, 0.7886], ["Si", 0.0472, 0.696, 0.9064], ["Si", 0.1417, 0.1701, 0.5144], ["O", 0.14, 0.4569, 0.5535], ["N", 0.0544, 0.3081, 0.7365], ["Ti", 0.6788, 0.9712, 0.6511], ["O", 0.3282, 0.8175, 0.971], ["Ti", 0.5786, 0.053, 0.5112], ["O", 0.851, 0.2401, 0.8154], ["Si", 0.7495, 0.2035, 0.8469], ["O", 0.3795, 0.8324, 0.6272], ["O", 0.9112, 0.9663, 0.9171], ["O", 0.0157, 0.6575, 0.6251], ["Ti", 0.3109, 0.8418, 0.6757], ["Ti", 0.3812, 0.4489, 0.8649], ["O", 0.7372, 0.6, 0.7704], ["O", 0.8792, 0.8953, 0.4719], ["Si", 0.2701, 0.1037, 0.684], ["N", 0.1474, 0.1779, 0.6869], ["O", 0.2201, 0.1785, 0.7925], ["O", 0.4176, 0.4752, 0.6782], ["O", 0.2905, 0.0852, 0.7321], ["O", 0.9547, 0.3535, 0.8891], ["O", 0.1918, 0.7459, 0.6685], ["O", 0.9769, 0.0914, 0.7412], ["Ti", 0.9705, 0.2436, 0.8525], ["O", 0.8119, 0.6606, 0.6351], ["O", 0.6481, 0.9158, 0.5143], ["Ti", 0.9109, 0.4564, 0.9243], ["O", 0.7935, 0.2023, 0.6008], ["O", 0.9184, 0.4036, 0.9747], ["O", 0.006, 0.6716, 0.5427], ["O", 0.9276, 0.6818, 0.7861], ["O", 0.3773, 0.217, 0.5664], ["O", 0.6104, 0.3883, 0.5711], ["O", 0.6885, 0.3236, 0.8608], ["O", 0.1725, 0.6527, 0.9824], ["O", 0.6371, 0.8259, 0.6588], ["O", 0.6515, 0.114, 0.8338], ["Si", 0.3735, 0.6446, 0.796], ["Si", 0.1527, 0.6824, 0.6272], ["Ti", 0.6266, 0.6374, 0.8072], ["O", 0.4952, 0.2741, 0.5023], ["Ti", 0.3047, 0.4445, 0.6404], ["Ti", 0.8562, 0.144, 0.7117], ["O", 0.3059, 0.7654, 0.7866], ["O", 0.8347, 0.0458, 0.5381], ["O", 0.7877, 0.0306, 0.6859], ["O", 0.5137, 0.464, 0.8975], ["Si", 0.872, 0.8537, 0.9399], ["N", 0.2558, 0.2569, 0.5006], ["Ti", 0.629, 0.3357, 0.5211], ["N", 0.0129, 0.431, 0.6394], ["O", 0.1529, 0.1552, 0.563], ["O", 0.7957, 0.5546, 0.8488], ["Ti", 0.3754, 0.1265, 0.7783]]}, "definitions": "The barrier for holes is the channel's valence edge less the insulator's, and that for electrons is the insulator's conduction edge less the channel's. By our own rule, the glass's valence edge passes over one filled level for every 20 anions, which in oxides usually puts it 0.2 to 0.7 eV under the highest, and with nitrogen can put it further. Its conduction edge passes over up to as many empty levels that are spread over fewer than ten atoms.", "run_times": ["r²SCAN and HSE06 on the channel's crystal in our DFT code (8 atoms): 28 s on 16 vCPUs (AMD EPYC).", "melt, quench and vibrations of the glass with PET-MAD, 6 runs (113 atoms): 1,363 to 2,914 s each on 4 vCPUs (AMD EPYC, Intel Xeon).", "r²SCAN relaxation of the glass in our DFT code, 6 runs (113 atoms): 298 to 844 s each on 16 vCPUs (Intel Xeon).", "levels of the glass in our DFT code, once with HSE06 and twice with dielectric-dependent PBE0, 6 runs (113 atoms): 553 to 2,884 s each on 16 vCPUs (AMD EPYC, Intel Xeon).", "melt and quench of the insulator on the channel with PET-MAD, 10 runs (254 atoms): 646 to 1,513 s each on 16 vCPUs (AMD EPYC, Intel Xeon).", "r²SCAN relaxation of the stack in our DFT code, 10 runs (254 atoms): 183 to 639 s each on 16 vCPUs (AMD EPYC, Intel Xeon)."]}